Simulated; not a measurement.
{"material": "amorphous Zr₆₀Y₄₀ oxide", "nominal_atomic_percent": {"O": 64.29, "Y": 14.29, "Zr": 21.43}, "how_its_cells_were_made": "The learned potential PET-MAD-S 1.6 cooled 6 melts of about 98 atoms (starting temperature 4100 to 4400 K) at 89 to 860 K/ps, with its pressure corrected to DFT's, to 45% of their starting temperature, and then to 300 K in a few ps. VASP, in r²SCAN+rVV10 without spin, then relaxed each glass's atoms and volume at 0 K. Springs kept the hot anions from pairing. So fast a quench leaves more disorder than a real glass has, and the composition may really crystallise or unmix.", "cell": "Number 4 of 6. One cell's values scatter about the glass's.", "atoms_in_the_cell": {"O": 63, "Y": 14, "Zr": 21}, "structure": {"method": "A learned potential's quench, last relaxed in r²SCAN+rVV10 by our DFT code.", "cubic_cell_side_angstrom": 10.769, "positions_angstrom": {"O": [[6.46, 6.66, 6.78], [10.32, 10.09, 8.75], [3.93, 10.65, 2.3], [0.41, 2.45, 6.13], [2.22, 4.41, 0.75], [10.64, 3.93, 10.62], [9.47, 7.76, 4.96], [1.58, 1.42, 3.98], [7.0, 5.54, 1.62], [9.48, 0.04, 0.4], [9.42, 4.27, 7.53], [6.3, 8.87, 8.78], [4.4, 5.94, 3.63], [4.34, 10.43, 7.71], [4.84, 1.32, 4.56], [7.8, 5.27, 4.3], [9.25, 10.16, 3.59], [1.76, 4.81, 8.65], [3.89, 8.71, 10.3], [7.53, 3.1, 0.53], [8.55, 5.55, 9.89], [9.19, 1.69, 8.72], [6.55, 8.57, 4.69], [6.7, 10.46, 0.29], [8.54, 9.07, 7.24], [0.25, 2.36, 1.94], [2.21, 4.4, 3.35], [1.44, 7.03, 3.02], [8.67, 8.45, 10.13], [4.91, 3.71, 0.54], [1.61, 10.35, 7.27], [6.83, 4.22, 8.45], [6.26, 2.99, 6.1], [2.9, 1.54, 6.06], [1.39, 8.31, 8.85], [4.03, 2.9, 7.88], [9.62, 5.42, 1.9], [3.7, 6.86, 7.07], [1.28, 8.33, 5.51], [3.45, 4.19, 5.69], [3.62, 6.51, 0.88], [8.59, 2.12, 3.03], [8.67, 2.01, 5.64], [5.05, 8.43, 2.35], [1.57, 9.83, 0.46], [3.59, 2.52, 2.33], [6.51, 6.81, 10.3], [6.2, 3.2, 3.08], [10.21, 4.0, 3.92], [9.96, 8.43, 1.67], [3.45, 1.23, 10.66], [6.66, 0.08, 5.64], [10.0, 6.84, 7.66], [10.37, 10.48, 5.89], [7.41, 8.18, 1.75], [6.73, 0.33, 2.83], [3.81, 9.43, 5.12], [6.64, 1.31, 8.18], [4.56, 5.18, 9.26], [0.02, 6.8, 10.51], [1.5, 9.8, 3.27], [1.47, 2.02, 8.6], [1.03, 5.14, 6.02]], "Y": [[2.55, 6.26, 4.98], [2.79, 10.38, 9.24], [7.93, 10.44, 9.07], [2.95, 8.41, 1.78], [5.16, 8.49, 6.81], [5.14, 4.92, 7.12], [6.36, 6.81, 3.43], [2.05, 0.86, 1.76], [9.45, 2.22, 0.18], [3.15, 3.27, 9.86], [3.0, 6.69, 9.34], [7.79, 7.16, 8.37], [5.4, 1.64, 1.31], [9.66, 5.49, 5.66]], "Zr": [[10.46, 5.24, 9.12], [5.82, 8.59, 0.07], [6.94, 1.86, 4.41], [7.87, 2.82, 7.47], [10.74, 8.88, 10.4], [4.95, 1.35, 6.88], [1.93, 3.52, 6.98], [0.62, 4.37, 1.94], [8.3, 9.57, 5.34], [10.3, 2.06, 4.21], [3.81, 4.83, 1.97], [8.68, 6.81, 0.73], [8.08, 4.15, 2.69], [0.1, 8.66, 7.17], [5.21, 10.01, 3.73], [0.05, 1.03, 7.59], [2.06, 10.43, 5.28], [8.3, 9.99, 1.78], [0.09, 8.4, 3.56], [6.41, 4.74, 10.36], [3.24, 2.66, 4.29]]}}, "density": {"method": "The volume that VASP's r²SCAN+rVV10 gave after the learned potential's quench.", "known_error": "It was 4% from the measured density (root mean square) in 45 oxide glasses and dense films.", "g_per_cm3": 5.54}, "thermal_conductivity": {"method": "Calculated by the harmonic theory of Allen and Feldman, in r²SCAN+rVV10 without spin, by our plane-wave PAW DFT code. That relaxed the cell's atoms again at its volume, to 0.003 eV/Å, and found its force constants by perturbation theory, at 500 eV and Γ. They were interpolated to 4×4×4 wavevectors, with the long-ranged forces of the Born charges. A mode's diffusivity sums its couplings to the others by the heat flux, and we gave that sum's delta function a Gaussian's standard deviation of 1.1 meV, which is four spacings of the lower half of the modes. The modes have Bose–Einstein statistics, and the structure is frozen at every temperature. Anharmonicity, the long free paths of sound waves, any electrons' heat and a film's interfaces are left out.", "known_error": "It usually reads low, and it failed its check on films. For about 55 bulk oxide glasses at room temperature, it gave a median 0.8 of the measured value, and 0.65 to 1.1 for eight in ten. About a quarter of those were measured as diffusivities, which we multiplied by our own heat capacities. For 19 oxide and nitride films the median was 0.8 too, but that range was 0.5 to 1.6, and it predicted the changes between one laboratory's films no better than assuming none. In–Zn and In–Ga–Zn oxides read 0.45 to 0.75, and no oxide of Hf or Zr could be checked. Other temperatures are nearly unchecked, and the cold values can be much lower still, as Si₃N₄'s was at 100 K.", "cautions": ["Some of these results are doubtful; see the notes after them."], "at_300_k_w_per_m_k": 1.02, "along_x_y_and_z_at_300_k_w_per_m_k": [1.03, 1.04, 1.0], "by_temperature_w_per_m_k": {"100 K": 0.499, "150 K": 0.71, "200 K": 0.856, "250 K": 0.955, "300 K": 1.02, "400 K": 1.1, "500 K": 1.15, "600 K": 1.17}, "notes_on_the_results": {"cautions": ["In this cell, the Bragg reflections are near or over our limit for a glass, so there may be some crystalline order."]}}, "dielectric_response": {"method": "Perturbation theory in r²SCAN+rVV10 by our DFT code, on a shifted 2×2×2 mesh, with the ions' part from the harmonic modes at Γ. One soft mode can dominate that part in a cell.", "known_error": "These weren't themselves checked against measurements. In 356 oxide cells both constants were a median 2% above those of a method in VASP, whose static constant erred by about 25% against measured oxides. That one was 1.6 to 1.8 times too high for five of nine films with much La or Zr, and only 0.4 to 0.6 of the four highest measured constants, those of Nb₂O₅, SrTa₂O₆, LaLuO₃ and a bismuth borate.", "electronic_dielectric_constant": 4.51, "static_dielectric_constant": 22.0, "mean_born_charges_e": {"O": -2.52, "Y": 3.92, "Zr": 4.96}}, "notes_on_the_results": {"remarks": ["3 of the 6 melts showed Bragg peaks at first, and ended amorphous only when cooled again, faster."]}, "run_times": ["r²SCAN+rVV10 relaxation, perturbation theory with a field and Allen–Feldman sums in our DFT code (98 atoms): 495 s on 16 vCPUs (AMD EPYC)."]}